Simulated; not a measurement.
{"material": "amorphous SiO₂/largely crystalline HfO₂ with an oxide layer of Al", "family": "dipole layers between amorphous silica and largely crystalline hafnia", "design": {"dopant": "Al", "codopant": null, "share": 50}, "added_cations_1e14_per_cm2": {"Al": 7.26}, "method": "Learned potentials made this structure. NEP89 quenched the two films, and PET-MAD relaxed them, and then, with every mass set to 25 u, melted the middle of the stack at 5000 K, held it at 3200 K for 4.5 ps, cooled it to 1400 K in 9 ps and then to 100 K, and relaxed it. r²SCAN at 500 eV (PAW, Γ point, dipole correction) then relaxed it for up to 12 steps, towards 0.12 eV/Å. Atoms tagged 0 stayed where the potentials put them, and those tagged 2 moved as one body. The undoped stacks' and crystalline oxides' values were calculated beforehand in the DFT code, with the same PAW files. A threshold shift is the vacuum step of a blank, which is the same stack with a layer of HfO₂, less this stack's.", "check_against_measurements": "This method missed its check: for six elements, differences between mean shifts were 0.32 V off, where 0.25 was allowed and predicting no change gives 0.44. That supports a large change's direction, and not its size. The other quantities are unchecked. Measured with Al alone, in other stacks: +40 mV for each 10¹⁴/cm² (Suarez-Segovia et al., IEEE Electron Device Letters), and +0.12 V for 0.56 nm of its oxide (Zheng et al., IEEE Transactions on Electron Devices, 2022).", "limits": "There is no silicon channel, gate metal or fixed charge, and the layer was put at the interface by hand. The potentials have no explicit long-range electrostatics. PET-MAD's energies favour large dipoles more than r²SCAN's do, so it probably exaggerates differences between layers. The slab's free faces can set its gap. The melt's height is fixed by an assumed volume for each oxide, which the added thickness mostly repeats.", "note": "This is one small glass. Its step scatters from glass to glass by 0.6 to 1.2 V, depending on the layer, so only the mean of many is a prediction. A state's shares are as the DFT code divides it among the atoms, and another division would give other shares.", "zero_of_the_shifts": "The blank only adds HfO₂ to HfO₂, which should shift nothing, yet its vacuum step lies 0.26 ± 0.05 V from that of the stack with no layer, for an unknown cause. So the zero of these shifts is unsure by about that much, and those from the blank were mostly more negative than the measured ones.", "threshold_shift_of_all_cells_V": {"mean": 0.183, "standard_error": 0.08, "cells": 128, "mean_from_the_stack_with_no_layer": 0.448}, "r2SCAN": {"vacuum_step_hafnia_less_silica_eV": -1.698, "slab_gap_eV": 3.856, "highest_filled_state_shares": {"O": 0.94, "Si": 0.02, "Hf": 0.0, "Al": 0.04}, "lowest_empty_state_shares": {"O": 0.41, "Si": 0.0, "Hf": 0.59, "Al": 0.0}, "threshold_shift_V": 0.431, "largest_force_left_eV_per_angstrom": 0.338, "dopants": {"Al": {"effective_coordination_number": 3.82, "oxygen_bond_angstrom": 1.77, "share_of_its_oxygens_on_Si": 0.5, "share_of_its_oxygens_on_Hf": 0.58}}, "Si_O_Si_bridges": 40, "oxygens_on_one_Si": 16, "O_O_bonds": 0}, "structure_from_the_learned_potentials": {"cell_angstrom": [10.5, 10.5, 28.0], "elements": "O O Si O O O O O O Si Si O Si Si Si O O O Si O O O Si O O O Si Si O O Si O O O Si O Si O O Si O O O O O Si O Si O Si Si O O Si Si Si O O O O O Si O O O O Si Si O O O O Hf O O Hf Hf O O Hf O O O Hf O O O O O O O O O Hf O O O Hf Hf O O Hf O Hf O O Hf O Hf O Hf O O O Hf O Hf Hf O O O O O Hf Hf O Hf Hf Hf Hf O O O O O O Hf O O O O Hf O O Al Al Al Al O Al O Al O O Al O O O O O O O O Al", "tags": "01111011100000101111101111100001011011100010001001100011011011101101010121122121111122211211222211222111122221212111122222112112111111221122222211111111111111111111", "positions_angstrom": [[4.499, 5.243, 7.847], [2.542, 3.022, 8.793], [10.418, 3.198, 14.362], [6.849, 5.041, 13.104], [2.22, 7.705, 10.151], [5.368, 9.921, 7.676], [9.266, 7.247, 13.404], [9.68, 7.971, 8.975], [9.022, 3.408, 15.244], [0.792, 3.009, 8.497], [7.914, 2.068, 6.223], [8.447, 5.785, 8.356], [2.76, 0.124, 5.482], [0.438, 2.083, 5.712], [9.44, 6.447, 9.509], [2.792, 8.955, 5.069], [2.731, 9.684, 11.823], [8.536, 6.372, 10.841], [7.568, 6.974, 16.103], [6.988, 7.677, 12.363], [0.391, 5.895, 10.108], [0.823, 3.657, 5.328], [2.265, 9.277, 10.326], [6.166, 1.284, 9.731], [9.38, 8.797, 11.413], [8.572, 2.246, 11.307], [3.597, 0.389, 12.478], [3.788, 9.513, 7.87], [1.086, 4.467, 7.778], [6.609, 2.054, 5.218], [2.963, 7.455, 5.9], [8.77, 10.476, 9.544], [4.731, 3.863, 5.592], [7.072, 10.484, 11.96], [3.635, 4.244, 9.0], [4.02, 1.155, 5.064], [3.216, 6.761, 13.553], [3.211, 5.685, 14.743], [6.793, 1.78, 14.528], [8.201, 5.135, 6.899], [9.337, 1.757, 5.47], [6.716, 5.608, 6.33], [10.377, 3.526, 12.756], [8.079, 3.522, 6.927], [2.84, 0.066, 7.102], [6.01, 0.874, 8.092], [4.855, 3.518, 9.813], [5.057, 2.26, 5.75], [9.622, 5.495, 6.129], [10.143, 2.465, 11.474], [5.175, 2.298, 10.782], [3.342, 8.028, 7.377], [1.396, 0.926, 5.022], [5.08, 5.308, 6.318], [1.885, 6.252, 10.724], [6.286, 6.53, 13.261], [7.493, 1.018, 7.413], [8.975, 7.816, 15.914], [5.906, 2.69, 12.126], [1.676, 6.366, 5.917], [2.961, 5.262, 10.063], [8.569, 7.504, 11.993], [0.09, 2.94, 9.922], [4.261, 6.503, 5.519], [3.499, 9.776, 9.417], [1.232, 3.678, 15.17], [0.707, 5.04, 6.266], [9.787, 9.31, 9.913], [0.707, 1.94, 7.294], [3.069, 8.237, 14.27], [5.08, 1.998, 7.363], [2.138, 6.375, 12.352], [8.98, 4.684, 21.439], [5.348, 10.09, 18.997], [0.459, 8.047, 17.938], [3.728, 2.097, 22.544], [7.228, 2.098, 22.546], [4.881, 10.487, 13.451], [5.478, 6.046, 22.919], [3.678, 9.874, 15.146], [1.796, 10.208, 19.295], [3.12, 9.785, 17.132], [3.106, 7.638, 18.422], [8.982, 8.981, 17.771], [0.224, 8.82, 21.163], [8.981, 3.242, 22.968], [3.728, 8.82, 21.16], [6.599, 6.879, 14.855], [10.369, 2.505, 17.205], [3.732, 6.098, 20.96], [8.841, 2.284, 19.043], [7.744, 5.571, 16.946], [7.223, 8.819, 21.161], [8.973, 9.932, 21.446], [7.226, 6.1, 20.96], [8.974, 0.798, 22.918], [1.9, 5.109, 19.201], [0.069, 6.283, 18.903], [5.476, 9.936, 21.449], [7.233, 3.57, 21.152], [1.977, 3.239, 22.962], [0.142, 1.13, 18.774], [5.411, 2.149, 18.93], [7.057, 6.322, 18.921], [8.849, 7.427, 19.105], [0.229, 6.1, 20.959], [5.481, 4.686, 21.437], [5.477, 0.801, 22.925], [0.225, 7.343, 22.549], [9.042, 10.213, 19.378], [3.727, 7.344, 22.549], [5.33, 9.213, 15.839], [8.972, 8.488, 22.973], [7.056, 7.922, 17.386], [8.853, 3.829, 17.501], [0.448, 9.458, 14.194], [4.967, 8.494, 17.692], [0.227, 2.097, 22.543], [1.976, 6.044, 22.915], [3.731, 3.568, 21.15], [1.977, 0.797, 22.916], [0.224, 0.849, 20.959], [7.666, 0.054, 17.21], [7.144, 1.185, 18.846], [7.223, 7.344, 22.55], [0.057, 5.094, 17.285], [1.594, 3.763, 17.129], [1.976, 9.931, 21.444], [8.776, 1.161, 15.789], [3.904, 5.807, 18.798], [8.222, 10.096, 14.52], [3.503, 4.386, 17.212], [2.049, 2.148, 18.384], [4.452, 1.373, 16.511], [3.734, 0.849, 20.962], [1.976, 8.487, 22.972], [3.85, 1.084, 18.494], [8.913, 4.926, 19.273], [7.224, 0.85, 20.962], [0.229, 3.569, 21.148], [5.474, 8.491, 22.978], [1.98, 4.683, 21.437], [8.977, 6.046, 22.917], [5.479, 3.244, 22.964], [4.391, 5.164, 15.87], [6.387, 3.465, 13.595], [7.802, 0.822, 10.702], [9.458, 8.67, 14.374], [2.599, 0.766, 13.744], [5.809, 2.335, 16.004], [5.437, 3.856, 15.163], [1.955, 8.904, 18.136], [10.38, 1.532, 14.49], [3.903, 1.417, 11.283], [0.833, 0.435, 13.439], [0.476, 1.152, 11.894], [7.294, 2.508, 17.008], [0.828, 9.844, 9.872], [5.632, 4.847, 19.322], [5.47, 7.397, 19.348], [10.202, 0.026, 17.062], [4.72, 6.678, 12.919], [4.949, 6.41, 17.02], [6.729, 0.173, 13.583]]}, "structure_after_r2SCAN": {"cell_angstrom": [10.5, 10.5, 28.0], "elements": "O O Si O O O O O O Si Si O Si Si Si O O O Si O O O Si O O O Si Si O O Si O O O Si O Si O O Si O O O O O Si O Si O Si Si O O Si Si Si O O O O O Si O O O O Si Si O O O O Hf O O Hf Hf O O Hf O O O Hf O O O O O O O O O Hf O O O Hf Hf O O Hf O Hf O O Hf O Hf O Hf O O O Hf O Hf Hf O O O O O Hf Hf O Hf Hf Hf Hf O O O O O O Hf O O O O Hf O O Al Al Al Al O Al O Al O O Al O O O O O O O O Al", "tags": "01111011100000101111101111100001011011100010001001100011011011101101010121122121111122211211222211222111122221212111122222112112111111221122222211111111111111111111", "positions_angstrom": [[4.499, 5.243, 7.847], [2.511, 3.03, 8.852], [9.668, 3.184, 14.062], [6.401, 5.11, 12.982], [1.954, 7.738, 10.018], [5.368, 9.921, 7.676], [9.013, 7.229, 13.403], [9.596, 7.94, 8.982], [8.086, 3.355, 14.609], [0.792, 3.009, 8.497], [7.914, 2.068, 6.223], [8.447, 5.785, 8.356], [2.76, 0.124, 5.482], [0.438, 2.083, 5.712], [9.363, 6.427, 9.513], [2.792, 8.955, 5.069], [2.382, 9.756, 11.692], [8.464, 6.342, 10.847], [6.95, 6.931, 15.952], [6.775, 7.675, 12.214], [0.283, 5.779, 9.984], [0.823, 3.657, 5.328], [2.047, 9.308, 10.177], [5.977, 1.247, 9.736], [9.261, 8.776, 11.409], [8.259, 2.214, 10.981], [3.211, 0.453, 12.379], [3.788, 9.513, 7.87], [1.086, 4.467, 7.778], [6.609, 2.054, 5.218], [2.963, 7.455, 5.9], [8.463, 10.321, 9.529], [4.731, 3.863, 5.592], [6.777, 10.42, 11.962], [3.62, 4.266, 8.998], [4.02, 1.155, 5.064], [2.879, 6.732, 13.342], [2.943, 5.567, 14.428], [6.253, 1.446, 14.593], [8.201, 5.135, 6.899], [9.337, 1.757, 5.47], [6.716, 5.608, 6.33], [9.93, 3.507, 12.5], [8.079, 3.522, 6.927], [2.84, 0.066, 7.102], [6.01, 0.874, 8.092], [4.805, 3.569, 9.882], [5.057, 2.26, 5.75], [9.622, 5.495, 6.129], [9.805, 2.405, 11.264], [5.064, 2.315, 10.837], [3.342, 8.028, 7.377], [1.396, 0.926, 5.022], [5.08, 5.308, 6.318], [1.731, 6.252, 10.555], [5.891, 6.605, 13.052], [7.493, 1.018, 7.413], [8.395, 7.713, 15.862], [5.825, 2.616, 12.197], [1.676, 6.366, 5.917], [2.91, 5.355, 9.954], [8.385, 7.495, 11.962], [-0.036, 2.881, 9.83], [4.261, 6.503, 5.519], [3.388, 9.763, 9.4], [0.343, 3.769, 15.004], [0.707, 5.04, 6.266], [9.616, 9.29, 9.881], [0.707, 1.94, 7.294], [2.53, 8.129, 14.111], [5.08, 1.998, 7.363], [1.818, 6.321, 12.175], [8.164, 4.561, 21.259], [4.575, 9.999, 18.81], [-0.288, 7.952, 17.866], [2.912, 1.974, 22.364], [6.412, 1.975, 22.366], [4.395, 10.387, 13.376], [4.661, 5.923, 22.739], [2.993, 9.805, 14.964], [1.025, 10.105, 19.112], [2.376, 9.732, 16.945], [2.36, 7.534, 18.119], [8.228, 8.886, 17.663], [-0.592, 8.698, 20.983], [8.165, 3.119, 22.788], [2.912, 8.697, 20.98], [6.054, 6.983, 14.661], [9.493, 2.413, 16.904], [2.916, 5.975, 20.781], [8.125, 2.197, 18.927], [7.046, 5.493, 16.749], [6.406, 8.696, 20.981], [8.156, 9.81, 21.266], [6.41, 5.977, 20.781], [8.157, 0.675, 22.738], [1.115, 4.999, 18.994], [-0.732, 6.198, 18.748], [4.66, 9.813, 21.269], [6.416, 3.447, 20.972], [1.161, 3.116, 22.782], [-0.613, 1.044, 18.599], [4.643, 2.04, 18.774], [6.226, 6.222, 18.724], [8.049, 7.315, 18.965], [-0.588, 5.977, 20.779], [4.664, 4.563, 21.257], [4.66, 0.678, 22.745], [-0.591, 7.22, 22.369], [8.229, 10.137, 19.231], [2.91, 7.221, 22.369], [4.634, 9.157, 15.719], [8.156, 8.365, 22.793], [6.345, 7.851, 17.214], [8.06, 3.75, 17.432], [0.074, 9.522, 14.319], [4.228, 8.407, 17.515], [-0.59, 1.974, 22.363], [1.16, 5.921, 22.735], [2.914, 3.445, 20.971], [1.16, 0.674, 22.736], [-0.592, 0.726, 20.78], [6.962, -0.014, 17.063], [6.401, 1.094, 18.686], [6.406, 7.221, 22.37], [-0.751, 4.985, 17.161], [0.808, 3.711, 16.927], [1.16, 9.808, 21.264], [8.112, 1.064, 15.642], [3.112, 5.708, 18.598], [7.778, 9.911, 14.458], [2.717, 4.346, 16.934], [1.234, 2.062, 18.143], [3.726, 1.321, 16.335], [2.918, 0.726, 20.782], [1.16, 8.364, 22.792], [3.095, 0.994, 18.288], [8.086, 4.829, 19.134], [6.407, 0.727, 20.782], [-0.588, 3.446, 20.969], [4.657, 8.368, 22.798], [1.164, 4.56, 21.257], [8.16, 5.923, 22.737], [4.663, 3.121, 22.784], [3.884, 5.0, 15.711], [6.326, 3.519, 13.641], [7.524, 0.691, 10.683], [9.103, 8.62, 14.415], [2.129, 0.817, 13.605], [5.156, 2.171, 15.818], [5.025, 3.75, 15.05], [1.205, 8.829, 17.919], [9.73, 1.536, 14.311], [3.698, 1.524, 11.295], [0.34, 0.451, 13.384], [0.031, 1.067, 11.801], [6.573, 2.446, 16.907], [0.622, 9.912, 9.711], [4.816, 4.736, 19.15], [4.68, 7.314, 19.201], [9.513, -0.104, 16.956], [4.355, 6.89, 12.649], [4.359, 6.239, 16.924], [6.23, -0.026, 13.533]]}, "run_times": ["melt and quench of 2 cells with the learned potential PET-MAD, 64 runs (164 atoms): 2,243 to 5,578 s each on 4 vCPUs (AMD EPYC, Intel Xeon).", "r²SCAN relaxation, 128 runs (164 atoms): 92 to 671 s each on 16 vCPUs (AMD EPYC, Intel Xeon).", "HSE06 single point, 4 runs (164 atoms): 344 to 856 s each on 16 vCPUs (AMD EPYC, Intel Xeon)."]}